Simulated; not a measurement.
{"formula": "SrGa2S4", "space_group": "Fddd", "property": "the electronic and static permittivities, Born charges and optical vibrations at Γ", "method": {"name": "the dielectric response, starting from the crystal as relaxed in revPBE+D3", "program": "our DFT code", "run_in": "revPBE+D3", "as_run": ["Our DFT code calculated the response to a field and the vibrations at Γ by perturbation theory in revPBE+D3, for the relaxed crystal."], "by_quantity": ["birefringence: revPBE+D3, of the electrons alone, at long wavelengths; in size", "refractive index: revPBE+D3, of the electrons alone, at long wavelengths"], "in_general": "Perturbation theory gives the electronic permittivity and, except in most magnets, the Born charges. Where it can't take the ground state's functional, another stands in. Harmonic vibrations give the ions' part. Against measurements, r²SCAN's electronic permittivity was typically 5% off (HSE06's 2%), at worst 31% high or 66% low, and the top frequency 3%. Across 120 crystals, r²SCAN's static permittivity was typically 4% off below 20, and 21% above. Our DFT code gives the electrons' response and force constants. A repeat uses VASP. Our own scripts take slopes where runs give only forces or Berry phases, impose symmetry and sum rules, find the modes, and apply Gonze and Lee's formulas."}, "notes": ["Our DFT code calculated the response to a field and the vibrations at Γ by perturbation theory in revPBE+D3, for the relaxed crystal."], "values": {"electronic_permittivity": 5.37, "static_permittivity": 9.1, "refractive_index": 2.318, "birefringence": 0.251, "lowest_optical_vibration_at_Γ_in_cm⁻¹": 57, "highest_vibration_at_Γ_without_the_longitudinal_shift_in_cm⁻¹": 407, "highest_vibration_at_Γ_with_the_longitudinal_shift_in_cm⁻¹": 407}, "structure": {"origin_choice": 2, "cell": {"a": 12.158, "b": 20.376, "c": 20.602}, "sites": [["Sr", "8a", 0.125, 0.125, 0.125], ["Sr", "8b", 0.125, 0.125, 0.625], ["Sr", "16g", 0.125, 0.125, 0.373], ["Ga", "32h", 0.0853, 0.3042, 0.2498], ["Ga", "32h", 0.1238, 0.2619, 0.7505], ["S", "32h", 0.001, -0.0001, 0.9155], ["S", "32h", 0.0012, 0.2504, 0.6658], ["S", "32h", 0.0019, 0.3436, 0.4989], ["S", "32h", 0.015, 0.0805, 0.7511]], "relaxed_in": "revPBE+D3", "starting_structure": "a calculated one from the Materials Project"}, "notes_on_the_results": {"notes": ["Electronic permittivity ε∞, with the ions held: 5.96 along a, 5.36 along b and 4.80 along c, with a mean of 5.37. Well below the gap and above the vibrations, the mean gives a refractive index of 2.318, and the birefringence is 0.251.", "Born charges in e, as means over directions, with their range over an element's sites: Sr +2.56 to +2.57, Ga +2.54 to +2.62, S −1.99 to −1.89.", "Static permittivity, with the ions free and the cell held: 10.0 along a, 9.65 along b and 7.77 along c, with a mean of 9.15. Of the 3.77 that the ions add to the mean, 0.47 comes from the vibration at 206 cm⁻¹ (kinetic energy 77% S and 18% Sr) and 0.46 from that at 218 cm⁻¹ (78% S, 11% Sr and 11% Ga). The lowest vibration that adds 0.1 or more is at 91 cm⁻¹ (43% Sr, 31% Ga and 26% S), and adds 0.11. The polar vibrations' mean frequency, weighted by what each adds and taken over inverse squares, is 186 cm⁻¹. That leaves out those under 90 cm⁻¹, which together add only 0.05.", "Optical vibrations at Γ, without the longitudinal shift, run from 57 to 407 cm⁻¹, and number 165. The lowest one's kinetic energy is 58% Ga and 36% S, and the highest one's 69% S and 31% Ga. With the field that a long polar wave brings, the polar vibrations reach 403 cm⁻¹ at most, so the highest frequency is still the 407 of one that isn't polar."]}, "run_times": {"this_calculation": ["Our DFT code, revPBE+D3 DFPT Γ-point phonons, permittivity and Born charges with their ground state (56 atoms, 16 k-points, further k-points of its own for the field's response): 11 min on 16 vCPUs (Intel Xeon)."]}}